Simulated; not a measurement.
{"formula": "K2Cu3Zn(PO4)3F", "space_group": "P2_1/m", "property": "Bader charges", "method": {"name": "r²SCAN+U (U = 3 eV on Cu), with Bader's analysis of the density", "program": "our DFT code", "known_error": "In our tests on over 100 crystals, our DFT code's and VASP's mean charges of an element differed by 0.01 e in the median, and by about 0.3 e at most, in perchlorates, where our DFT code's match a calculation with all the electrons."}, "notes": ["Sites are numbered by element in the order of the structure's list, and are given only where an element's atoms differ by 0.05 e or more.", "A Bader charge is not an oxidation state: in a salt it's usually smaller, and in an alloy it also counts how the atoms share the space.", "Our own script averages the atoms' charges, and gives any maximum of the density on a bond between two like atoms of a non-metal or metalloid to those atoms.", "The remaining notes are on the crystal's structure and ground state.", "In our tests on ten oxides and oxychlorides of divalent Cu, the gap in r²SCAN with a U missed measured ones by 0.4 eV on average, and was from 1.0 too narrow to 0.4 too wide.", "r²SCAN+U can choose the wrong magnetic order, or give one to a crystal that really has none."], "structure": {"cell": {"a": 4.893, "b": 14.351, "c": 7.878, "beta": 90.09}, "sites": [["K", "2a", 0, 0, 0], ["K", "2e", 0.0518, 0.25, 0.3604], ["Cu", "2c", 0, 0, 0.5], ["Cu", "4f", 0.4377, 0.6382, 0.3546], ["Zn", "2e", 0.5334, 0.25, 0.045], ["P", "2e", 0.0281, 0.25, 0.817], ["P", "4f", 0.4964, 0.5664, 0.7071], ["O", "2e", 0.3474, 0.25, 0.8236], ["O", "2e", 0.921, 0.25, 1.0008], ["O", "4f", 0.0616, 0.6617, 0.2787], ["O", "4f", 0.1917, 0.5771, 0.6607], ["O", "4f", 0.3308, 0.0786, 0.46], ["O", "4f", 0.4169, 0.1401, 0.1652], ["O", "4f", 0.4454, 0.5299, 0.2159], ["F", "2e", 0.5582, 0.25, 0.5076]], "relaxed_in": "r²SCAN+U (U = 3 eV on Cu)", "starting_structure": "a measured one from the Crystallography Open Database"}, "values": {"mean_charges_e": {"K": 0.89, "Cu": 1.3, "Zn": 1.41, "P": 3.87, "O": -1.5, "F": -0.75}, "charges_of_unlike_sites_e": {"O1": -1.51, "O2": -1.52, "O3": -1.5, "O4": -1.49, "O5": -1.45, "O6": -1.53, "O7": -1.48}, "mean_basin_volumes_Å3": {"K": 19.1, "Cu": 10.0, "Zn": 10.6, "P": 2.8, "O": 14.8, "F": 12.1}}, "ground_state": {"method": "r²SCAN+U", "program": "our DFT code", "energy_above_hull_meV_per_atom": 0, "magnetic_order": "antiferromagnetic"}, "run_times": {"this_property": ["Our DFT code, r²SCAN+U single point with Bader charges (44 atoms, 72 k-points, spin-polarised): 3.1 min on 16 vCPUs (AMD EPYC)."]}}